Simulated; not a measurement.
{"material": "amorphous Zr₇₆La₁₆Hf₈ oxide", "nominal_atomic_percent": {"Hf": 2.74, "La": 5.48, "O": 65.75, "Zr": 26.03}, "how_its_cells_were_made": "The learned potential PET-MAD-S 1.6 cooled 6 melts of about 101 atoms (starting temperature 3600 to 4300 K) at 81 to 240 K/ps, with its pressure corrected to DFT's, to 45% of their starting temperature, and then to 300 K in a few ps. VASP, in r²SCAN+rVV10 without spin, then relaxed each glass's atoms and volume at 0 K. Springs kept the hot anions from pairing. So fast a quench leaves more disorder than a real glass has, and the composition may really crystallise or unmix.", "cell": "Number 1 of 6. One cell's values scatter about the glass's.", "atoms_in_the_cell": {"Hf": 3, "La": 6, "O": 67, "Zr": 26}, "structure": {"method": "A learned potential's quench, last relaxed in r²SCAN+rVV10 by our DFT code.", "cubic_cell_side_angstrom": 10.998, "positions_angstrom": {"Hf": [[3.29, 8.99, 4.3], [0.27, 4.48, 1.52], [2.55, 0.79, 3.25]], "La": [[10.05, 6.72, 10.08], [9.36, 10.21, 10.42], [10.92, 0.81, 7.24], [4.62, 7.94, 7.35], [9.79, 1.52, 3.13], [8.3, 9.61, 6.17]], "O": [[1.52, 10.31, 4.36], [4.39, 1.28, 7.78], [10.44, 8.75, 1.89], [3.23, 1.5, 1.4], [0.51, 5.07, 5.57], [9.3, 10.15, 3.87], [9.51, 5.6, 1.27], [0.03, 6.65, 7.94], [6.84, 3.97, 8.07], [5.56, 3.43, 0.97], [3.97, 0.07, 4.44], [7.89, 1.21, 10.02], [9.58, 2.73, 7.91], [1.11, 6.03, 0.45], [2.87, 7.88, 0.46], [3.77, 5.39, 0.82], [5.68, 0.57, 2.05], [5.18, 8.62, 5.06], [7.42, 4.25, 5.31], [4.62, 9.78, 9.57], [2.39, 10.64, 10.72], [5.34, 1.03, 10.52], [3.5, 3.92, 6.1], [5.47, 5.85, 5.95], [10.46, 2.72, 0.86], [5.78, 9.16, 1.11], [2.42, 7.86, 5.75], [8.4, 8.01, 0.32], [7.64, 7.28, 5.75], [7.38, 6.45, 8.92], [1.65, 8.1, 2.95], [1.28, 2.92, 6.84], [4.96, 6.71, 9.63], [7.93, 5.86, 3.34], [10.39, 4.48, 9.61], [0.25, 8.75, 10.35], [10.66, 8.92, 6.01], [7.12, 0.96, 7.3], [10.73, 1.15, 9.86], [10.35, 4.03, 3.37], [4.2, 7.32, 3.27], [6.14, 9.76, 7.27], [1.11, 2.01, 4.06], [3.18, 9.99, 2.28], [1.89, 3.44, 0.62], [10.14, 7.07, 3.93], [1.94, 4.76, 8.64], [5.89, 2.2, 5.55], [2.64, 7.52, 8.58], [9.37, 10.38, 8.06], [6.64, 6.04, 0.57], [8.26, 0.25, 1.52], [9.29, 1.66, 5.47], [7.73, 3.69, 10.85], [0.78, 0.29, 1.72], [7.28, 8.25, 3.06], [6.81, 10.81, 4.66], [9.25, 5.05, 6.73], [4.28, 4.21, 9.36], [3.62, 10.01, 6.83], [7.26, 9.46, 9.64], [7.78, 2.75, 2.41], [1.97, 4.83, 2.89], [3.62, 2.89, 3.69], [2.23, 1.72, 9.16], [1.31, 10.09, 8.03], [5.53, 4.95, 3.22]], "Zr": [[7.21, 4.59, 1.9], [1.33, 1.53, 0.12], [10.98, 9.03, 4.01], [1.14, 8.2, 7.27], [6.16, 4.82, 9.86], [7.05, 10.25, 2.81], [1.35, 9.2, 0.96], [4.35, 10.58, 0.68], [3.16, 3.15, 8.04], [1.8, 3.7, 4.85], [6.85, 1.73, 0.79], [9.55, 5.31, 4.67], [5.22, 3.91, 4.96], [2.93, 6.07, 9.98], [7.37, 5.72, 7.02], [7.9, 2.6, 6.53], [3.08, 10.82, 8.64], [5.26, 0.21, 6.02], [8.95, 7.39, 2.19], [3.67, 3.54, 1.72], [2.77, 6.63, 2.08], [6.36, 0.09, 8.95], [6.08, 6.97, 4.2], [6.4, 7.93, 10.65], [0.11, 4.54, 7.63], [9.39, 2.76, 9.95]]}}, "density": {"method": "The volume that VASP's r²SCAN+rVV10 gave after the learned potential's quench.", "known_error": "It was 4% from the measured density (root mean square) in 45 oxide glasses and dense films.", "g_per_cm3": 6.01}, "thermal_conductivity": {"method": "Calculated by the harmonic theory of Allen and Feldman, in r²SCAN+rVV10 without spin, by our plane-wave PAW DFT code. That relaxed the cell's atoms again at its volume, to 0.003 eV/Å, and found its force constants by perturbation theory, at 500 eV and Γ. They were interpolated to 4×4×4 wavevectors, with the long-ranged forces of the Born charges. A mode's diffusivity sums its couplings to the others by the heat flux, and we gave that sum's delta function a Gaussian's standard deviation of 1.1 meV, which is four spacings of the lower half of the modes. The modes have Bose–Einstein statistics, and the structure is frozen at every temperature. Anharmonicity, the long free paths of sound waves, any electrons' heat and a film's interfaces are left out.", "known_error": "It usually reads low, and it failed its check on films. For about 55 bulk oxide glasses at room temperature, it gave a median 0.8 of the measured value, and 0.65 to 1.1 for eight in ten. About a quarter of those were measured as diffusivities, which we multiplied by our own heat capacities. For 19 oxide and nitride films the median was 0.8 too, but that range was 0.5 to 1.6, and it predicted the changes between one laboratory's films no better than assuming none. In–Zn and In–Ga–Zn oxides read 0.45 to 0.75, and no oxide of Hf or Zr could be checked. Other temperatures are nearly unchecked, and the cold values can be much lower still, as Si₃N₄'s was at 100 K.", "at_300_k_w_per_m_k": 0.958, "along_x_y_and_z_at_300_k_w_per_m_k": [0.972, 0.957, 0.944], "by_temperature_w_per_m_k": {"100 K": 0.466, "150 K": 0.661, "200 K": 0.798, "250 K": 0.893, "300 K": 0.958, "400 K": 1.04, "500 K": 1.08, "600 K": 1.1}}, "dielectric_response": {"method": "Perturbation theory in r²SCAN+rVV10 by our DFT code, on a shifted 2×2×2 mesh, with the ions' part from the harmonic modes at Γ. One soft mode can dominate that part in a cell.", "known_error": "These weren't themselves checked against measurements. In 356 oxide cells both constants were a median 2% above those of a method in VASP, whose static constant erred by about 25% against measured oxides. That one was 1.6 to 1.8 times too high for five of nine films with much La or Zr, and only 0.4 to 0.6 of the four highest measured constants, those of Nb₂O₅, SrTa₂O₆, LaLuO₃ and a bismuth borate.", "electronic_dielectric_constant": 4.6, "static_dielectric_constant": 22.2, "mean_born_charges_e": {"Hf": 4.91, "La": 4.28, "O": -2.58, "Zr": 5.09}}, "notes_on_the_results": {"remarks": ["1 of the 6 melts showed Bragg peaks at first, and ended amorphous only when cooled again, faster."]}, "run_times": ["r²SCAN+rVV10 relaxation, perturbation theory with a field and Allen–Feldman sums in our DFT code (102 atoms): 582 s on 16 vCPUs (AMD EPYC)."]}